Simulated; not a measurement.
{"formula": "MgHfN2", "space_group": "I4_1/amd", "property": "point defect", "of": {"defect": "Li on Mg's site"}, "method": {"name": "HSE06 supercell at one k-point, with the atoms held where r²SCAN left them after a search in PBEsol, and corrected for its size", "program": "VASP 6.6.1, with our DFT code for the band gap and the permittivities, and pydefect 0.10.1 for the correction", "known_error": "Only two deep acceptors' levels were checked, which were 0.06 and 0.13 eV deeper than measured."}, "notes": ["Charges from +1 to −1 were calculated, in a supercell of 80 atoms whose images lie 9.9 Å apart. There, at one mean-value k-point, away from Γ, VASP relaxed six defect structures with PBEsol, and then, with r²SCAN, the best at each charge that the defect held. A relaxation stops, often at its first step in the second functional, once it is predicted to gain under 4 meV more in the first or 8 meV in the second, and that gain is counted. One that runs out of steps may have up to 50 meV left. The size correction (after Kumagai and Oba) uses a static permittivity of 38 to 46 by axis.", "Only the nearest neighbours are listed, so longer bonds may be left out.", "A shallow level's depth isn't the hybrid's own, since the model takes its mass and permittivity from the study in r²SCAN.", "The remaining notes are on the crystal's structure and ground state.", "The gap in r²SCAN is typically 20 to 30% too narrow, by our tests."], "caution": "Some of these results are doubtful; see the notes after them.", "structure": {"origin_choice": 2, "cell": {"a": 4.418, "c": 9.142}, "sites": [["Mg", "4a", 0, 0.75, 0.125], ["Hf", "4b", 0, 0.25, 0.375], ["N", "8e", 0, 0.25, 0.1353]], "relaxed_in": "r²SCAN", "starting_structure": "a calculated one from the Open Quantum Materials Database"}, "values": {"host_band_gap_eV": 1.78, "stable_charges": [0, -1], "transition_levels": [{"charges": "0/-1", "above_valence_band_eV": 0.0, "below_conduction_band_eV": 1.78, "kind": "shallow acceptor"}]}, "ground_state": {"method": "r²SCAN", "program": "our DFT code", "energy_above_hull_meV_per_atom": 0, "magnetic_order": "none"}, "notes_on_the_results": {"notes": ["VASP then ran HSE06 on two of the defect's structures and on the perfect cell, with the atoms held. Those are the states that were stable in r²SCAN or might become so, and the hybrid hasn't tested any other charge. The valence-band top is the perfect cell's highest level, moved by r²SCAN's step from its k-point to the true top, and the gap of 1.8 eV is HSE06's by our DFT code. These values leave out spin–orbit coupling, which narrows the ground state's gap by 0.06 eV.", "As the Fermi level rises through the gap, the defect's charge goes from 0 to −1. (0/−1) is shallow: no deeper state of its hole was found, and a hydrogen-like model with a calculated band mass of 0.66 free-electron masses binds it by under 0.01 eV. No positive state was found to be stable in the gap.", "Counting from the valence-band top, the study from r²SCAN's energies, in the same gap, has (0/−1) shallow, under 0.01 eV from the valence-band top by a hydrogen-like model.", "At a charge of −1, it has 6 N at 2.23 to 2.45 Å, where Mg had 6 N at 2.21 to 2.38 Å.", "In HSE06 some of the charge is in a band at a charge of 0, so that state is left out.", "These further numbers aren't settled. A state at a charge of 0 isn't counted, since some of the charge is in a band. If it is counted, then by HSE06's own states, at 0 and −1, (0/−1) lies 0.05 eV inside the valence band. The energy of so spread a hole depends on the cell. At its one k-point, the perfect crystal's highest filled level lies 0.27 eV below the valence-band top, and the hole gains up to 0.15 eV by exchange with itself."]}, "run_times": {"this_property": ["Our DFT code, r²SCAN single point (8 atoms, 5×5×5 k-mesh): 7 s on 4 vCPUs (AMD EPYC).", "Our DFT code, HSE06 single point (8 atoms, 6×6×6 k-mesh): 21 s on 16 vCPUs (AMD EPYC).", "Our DFT code, r²SCAN single point with band energies (8 atoms, 245 k-points, bands at 4 k-points): 7 s on 4 vCPUs (AMD EPYC).", "Our DFT code, r²SCAN DFPT Γ-point phonons, permittivity and Born charges with their ground state (8 atoms, 245 k-points, further k-points of its own for the field's response): 14 s on 16 vCPUs (AMD EPYC).", "pydefect, finite-size charge corrections, 8 runs: 2 to 3 s each on 4 vCPUs, summing to 19 s.", "Its runs, timed or not, include those on the perfect crystal, and the semilocal search for the defect's structures."]}}